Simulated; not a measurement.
{"formula": "Pt2Ge3", "space_group": "R-3c", "property": "Bader charges", "method": {"name": "r²SCAN, with Bader's analysis of the density", "program": "our DFT code", "known_error": "In our tests on over 100 crystals, our DFT code's and VASP's mean charges of an element differed by 0.01 e in the median, and by about 0.3 e at most, in perchlorates, where our DFT code's match a calculation with all the electrons."}, "notes": ["A Bader charge is not an oxidation state: in a salt it's usually smaller, and in an alloy it also counts how the atoms share the space.", "Our own script averages the atoms' charges, and gives any maximum of the density on a bond between two like atoms of a non-metal or metalloid to those atoms.", "Electrons between the atoms, as in an electride, count as an atom's unless the density has a maximum there.", "The values leave out spin–orbit coupling."], "caution": "The crystal's structure or ground state is in some doubt; see the notes after the results.", "values": {"mean_charges_e": {"Pt": -0.86, "Ge": 0.57}, "mean_basin_volumes_Å3": {"Pt": 21.7, "Ge": 16.9}}, "structure": {"cell": {"a": 6.429, "c": 15.79}, "sites": [["Pt", "12c", 0, 0, 0.161], ["Ge", "18e", 0.338, 0, 0.25]], "relaxed_in": "r²SCAN", "starting_structure": "a calculated one from the Alexandria database"}, "ground_state": {"method": "r²SCAN", "program": "our DFT code", "energy_above_hull_meV_per_atom": 97, "magnetic_order": "none"}, "notes_on_the_results": {"notes": ["The remaining notes are on the crystal's structure and ground state.", "The crystal lies 97 meV per atom above another structure of this formula, one from the Materials Project in space group Pnma."]}, "run_times": {"this_property": ["Our DFT code, r²SCAN single point with Bader charges (10 atoms, 8×8×8 k-mesh): 31 s on 4 vCPUs (Intel Xeon)."]}}